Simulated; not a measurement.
{"material": "amorphous Sr₀.₈Hf₀.₂O₁.₂ on InGaP₂", "family": "amorphous insulators on silicon, germanium and other cubic channels", "design": {"channel": "InGaP2", "host": "Sr", "guest": "Hf", "share": 0.2, "nitrogen": 0}, "what": "one cell of amorphous Sr₀.₈Hf₀.₂O₁.₂", "formula": "Hf9Sr36O54", "method": "Quenched from the melt with the learned potential PET-MAD, which also gave the vibrations, and relaxed with its cell in r²SCAN (our DFT code). The gap with vibrations is from one snapshot, so its difference from the gap at rest is noisy. A gap is at Γ. It passes over one filled level for every 20 anions, and up to as many empty ones that are spread over fewer than ten atoms. The optical permittivity is from r²SCAN in VASP.", "check_against_measurements": {"summary": "This method failed its check, against internal photoemission from one group on 12 channels and photoemission from seven groups on silicon. Between channels, a change in the insulator's conduction edge over the channel's valence edge was 0.68 eV off (root mean square), where 0.5 was allowed and predicting no change gives 0.70. A change of insulator was 0.69 eV off for electrons, against 0.64, and 0.87 for holes, against 0.92. Without silica, both were about twice as far off as predicting no change. Against internal photoemission, the conduction edges of insulators other than silica lay 0.5 eV too low on silicon, on average, and 0.5 eV too high on germanium. Barriers for holes were 0.7 eV too high on average, and Al₂O₃'s and HfO₂'s on silicon 0.9 to 2.3 eV too high. Nine of the alloy channels weren't compared, SiGe among them. The channel's gap, which the barrier for electrons subtracts, is unchecked, as are the density, the permittivity and the bonds.", "properties": {}}, "caveats": ["By our own rule, a cell is partly crystallised if its cations' strongest Bragg peak is over half a perfect crystal's. Glassy ones have 0.15 to 0.4 of it, and some lie between.", "The hybrid's gaps of these glasses can miss those of real films by about 2 eV either way. Silica's is 9.9 eV against a measured 8.9 (Afanas'ev and Stesmans, 2000)."], "quench_ps": 13.8, "partly_crystallised": false, "gap_ev": {"r2scan": 3.098, "hse06": 4.017, "dielectric_dependent_pbe0": 5.175, "dielectric_dependent_pbe0_with_vibrations": 4.917}, "cations": {"Hf": {"anions_around": 5.333, "median_bond_angstrom": 2.055}, "Sr": {"anions_around": 5.472, "median_bond_angstrom": 2.493}}, "largest_force_left_ev_angstrom": 0.118, "structure_from_learned_potential": {"lattice_angstrom": [[12.212, 0.0, 0.0], [0.0, 12.212, 0.0], [0.0, 0.0, 12.212]], "sites_fractional": [["O", 0.2202, 0.3465, 0.574], ["Sr", 0.0872, 0.7397, 0.5392], ["O", 0.3991, 0.0204, 0.0846], ["O", 0.8306, 0.0606, 0.309], ["Sr", 0.5483, 0.1089, 0.9886], ["Sr", 0.8694, 0.6871, 0.3094], ["O", 0.312, 0.3977, 0.3276], ["Sr", 0.4912, 0.4783, 0.8118], ["O", 0.3808, 0.1291, 0.6192], ["O", 0.6112, 0.3199, 0.7787], ["Sr", 0.3772, 0.2666, 0.478], ["O", 0.7962, 0.5371, 0.444], ["Sr", 0.1841, 0.9927, 0.473], ["O", 0.3644, 0.3098, 0.1034], ["O", 0.3623, 0.5391, 0.9978], ["Hf", 0.3855, 0.0116, 0.2432], ["Sr", 0.866, 0.6498, 0.8195], ["Sr", 0.6916, 0.8924, 0.1992], ["O", 0.4444, 0.7448, 0.7678], ["Sr", 0.2147, 0.9843, 0.0155], ["O", 0.0615, 0.6193, 0.2697], ["O", 0.0681, 0.3738, 0.3445], ["Sr", 0.2279, 0.1804, 0.7225], ["Hf", 0.9813, 0.1698, 0.9309], ["O", 0.6541, 0.5488, 0.9161], ["O", 0.5455, 0.0825, 0.7933], ["Sr", 0.189, 0.6409, 0.888], ["O", 0.2177, 0.5747, 0.4632], ["O", 0.0041, 0.5373, 0.941], ["Sr", 0.2154, 0.2422, 0.2273], ["Sr", 0.5128, 0.2765, 0.2212], ["O", 0.7146, 0.013, 0.0289], ["Hf", 0.2243, 0.5036, 0.6336], ["O", 0.7933, 0.0875, 0.5913], ["O", 0.5926, 0.7455, 0.0971], ["O", 0.5463, 0.0136, 0.2973], ["Sr", 0.0214, 0.7018, 0.074], ["O", 0.1827, 0.4376, 0.1498], ["O", 0.5037, 0.479, 0.2191], ["Sr", 0.7097, 0.988, 0.7386], ["Sr", 0.8598, 0.898, 0.9577], ["Hf", 0.0706, 0.3282, 0.5003], ["Hf", 0.3793, 0.7038, 0.6291], ["O", 0.1998, 0.4681, 0.7893], ["O", 0.9008, 0.2777, 0.0306], ["O", 0.9076, 0.3429, 0.5206], ["Sr", 0.8777, 0.9399, 0.4634], ["O", 0.2156, 0.6705, 0.683], ["Sr", 0.4129, 0.9537, 0.7092], ["Sr", 0.7561, 0.2889, 0.6454], ["O", 0.111, 0.2468, 0.8762], ["O", 0.5984, 0.9247, 0.5905], ["O", 0.3228, 0.8414, 0.5554], ["Sr", 0.2661, 0.352, 0.9349], ["O", 0.0075, 0.7668, 0.8915], ["O", 0.2047, 0.7871, 0.0627], ["O", 0.6423, 0.2638, 0.081], ["Sr", 0.989, 0.4376, 0.1015], ["Hf", 0.3536, 0.4705, 0.1465], ["O", 0.8338, 0.5201, 0.1913], ["O", 0.8907, 0.8259, 0.1487], ["O", 0.3843, 0.2936, 0.7903], ["Hf", 0.5025, 0.2141, 0.7096], ["O", 0.2118, 0.0096, 0.2533], ["O", 0.0956, 0.1711, 0.5225], ["Sr", 0.1956, 0.7879, 0.2689], ["O", 0.0524, 0.4804, 0.596], ["Hf", 0.8912, 0.522, 0.5735], ["Sr", 0.5956, 0.7371, 0.8998], ["O", 0.7324, 0.8133, 0.3957], ["Sr", 0.4272, 0.5495, 0.3998], ["O", 0.3814, 0.8495, 0.2781], ["O", 0.2496, 0.0057, 0.8193], ["Sr", 0.6551, 0.5598, 0.1152], ["Sr", 0.6934, 0.7391, 0.5762], ["O", 0.5052, 0.6839, 0.5222], ["Sr", 0.8429, 0.3927, 0.3329], ["O", 0.9047, 0.6806, 0.602], ["Sr", 0.7907, 0.1525, 0.138], ["O", 0.371, 0.1615, 0.3172], ["O", 0.3034, 0.6063, 0.2434], ["O", 0.8843, 0.2454, 0.8023], ["O", 0.5693, 0.2465, 0.5561], ["O", 0.959, 0.0288, 0.8451], ["Sr", 0.008, 0.4064, 0.7972], ["Sr", 0.7398, 0.3561, 0.9236], ["Sr", 0.3978, 0.7417, 0.1124], ["Sr", 0.9636, 0.1087, 0.6623], ["O", 0.0441, 0.9349, 0.6009], ["Hf", 0.1751, 0.512, 0.3133], ["Sr", 0.9973, 0.9805, 0.2253], ["O", 0.3863, 0.5285, 0.6298], ["O", 0.7464, 0.8055, 0.8049], ["O", 0.0476, 0.8585, 0.3803], ["Sr", 0.5103, 0.8524, 0.4264], ["Sr", 0.6466, 0.0799, 0.4622], ["O", 0.0392, 0.0862, 0.0627], ["Sr", 0.097, 0.8929, 0.7784], ["O", 0.8271, 0.4769, 0.7104]]}, "structure_after_r2scan": {"lattice_angstrom": [[12.16, 0.011, -0.608], [0.011, 12.381, -0.061], [-0.608, -0.061, 11.961]], "sites_fractional": [["O", 0.2096, 0.3514, 0.6058], ["Sr", 0.0383, 0.7412, 0.5719], ["O", 0.4073, 0.0265, 0.0844], ["O", 0.8587, 0.0026, 0.2675], ["Sr", 0.5441, 0.1453, 0.0072], ["Sr", 0.8873, 0.6964, 0.294], ["O", 0.3562, 0.3759, 0.3239], ["Sr", 0.4949, 0.485, 0.841], ["O", 0.3691, 0.1303, 0.6292], ["O", 0.6133, 0.3273, 0.7947], ["Sr", 0.3248, 0.2609, 0.4803], ["O", 0.7106, 0.469, 0.4969], ["Sr", 0.1513, 0.9876, 0.5181], ["O", 0.4011, 0.2952, 0.1112], ["O", 0.4296, 0.5263, 0.0319], ["Hf", 0.3748, 0.999, 0.2401], ["Sr", 0.8659, 0.659, 0.852], ["Sr", 0.6696, 0.9119, 0.1912], ["O", 0.4321, 0.7631, 0.7797], ["Sr", 0.214, 0.9894, 0.9974], ["O", 0.09, 0.5946, 0.2609], ["O", 0.1169, 0.3499, 0.3443], ["Sr", 0.2132, 0.1895, 0.731], ["Hf", 0.9713, 0.1871, 0.9131], ["O", 0.6698, 0.5758, 0.912], ["O", 0.5395, 0.0916, 0.7969], ["Sr", 0.2212, 0.7087, 0.8311], ["O", 0.2564, 0.5346, 0.4607], ["O", 0.972, 0.5254, 0.963], ["Sr", 0.2307, 0.2301, 0.2034], ["Sr", 0.5187, 0.2346, 0.2778], ["O", 0.7014, 0.0216, 0.0261], ["Hf", 0.2366, 0.5128, 0.6313], ["O", 0.7292, 0.1287, 0.5678], ["O", 0.5809, 0.7569, 0.0943], ["O", 0.5419, 0.0062, 0.3125], ["Sr", 0.0777, 0.6739, 0.0719], ["O", 0.2053, 0.4219, 0.1385], ["O", 0.5572, 0.4566, 0.2586], ["Sr", 0.7086, 0.006, 0.7403], ["Sr", 0.8566, 0.9273, 0.9782], ["Hf", 0.0667, 0.3382, 0.496], ["Hf", 0.3996, 0.7091, 0.6259], ["O", 0.2191, 0.512, 0.7992], ["O", 0.9009, 0.279, 0.0229], ["O", 0.9005, 0.3451, 0.4894], ["Sr", 0.8047, 0.9644, 0.447], ["O", 0.23, 0.6813, 0.6256], ["Sr", 0.3911, 0.9601, 0.7262], ["Sr", 0.7138, 0.3152, 0.6259], ["O", 0.1211, 0.2476, 0.8951], ["O", 0.6286, 0.911, 0.5712], ["O", 0.3549, 0.8463, 0.5461], ["Sr", 0.2697, 0.3788, 0.9529], ["O", 0.0288, 0.7311, 0.7749], ["O", 0.2178, 0.793, 0.0104], ["O", 0.6708, 0.2444, 0.1802], ["Sr", 0.9815, 0.4349, 0.1363], ["Hf", 0.409, 0.4494, 0.1766], ["O", 0.8246, 0.521, 0.2107], ["O", 0.9349, 0.7916, 0.1081], ["O", 0.3817, 0.2914, 0.8195], ["Hf", 0.4877, 0.2292, 0.726], ["O", 0.2109, 0.03, 0.1976], ["O", 0.0872, 0.1828, 0.5354], ["Sr", 0.2442, 0.7371, 0.3787], ["O", 0.0474, 0.4891, 0.5834], ["Hf", 0.8686, 0.5038, 0.5545], ["Sr", 0.6052, 0.7652, 0.9015], ["O", 0.7249, 0.8002, 0.3664], ["Sr", 0.5002, 0.4895, 0.4675], ["O", 0.3658, 0.8424, 0.2728], ["O", 0.2062, 0.9921, 0.7736], ["Sr", 0.647, 0.5767, 0.1134], ["Sr", 0.7156, 0.7383, 0.5835], ["O", 0.5253, 0.6747, 0.5358], ["Sr", 0.7455, 0.3883, 0.3119], ["O", 0.8771, 0.6504, 0.5014], ["Sr", 0.821, 0.1446, 0.1416], ["O", 0.3647, 0.1314, 0.3441], ["O", 0.3354, 0.5863, 0.247], ["O", 0.9023, 0.2846, 0.7792], ["O", 0.5155, 0.2862, 0.5649], ["O", 0.8958, 0.0663, 0.8124], ["Sr", 0.0296, 0.4414, 0.7968], ["Sr", 0.7833, 0.4039, 0.8953], ["Sr", 0.3873, 0.7259, 0.1112], ["Sr", 0.9185, 0.1465, 0.6267], ["O", 0.9749, 0.9489, 0.5884], ["Hf", 0.2112, 0.4891, 0.3008], ["Sr", 0.0328, 0.9391, 0.221], ["O", 0.4014, 0.5366, 0.6571], ["O", 0.7642, 0.8248, 0.8117], ["O", 0.0862, 0.8404, 0.3968], ["Sr", 0.5331, 0.8204, 0.4021], ["Sr", 0.5382, 0.0736, 0.5043], ["O", 0.0119, 0.0577, 0.0185], ["Sr", 0.0208, 0.9224, 0.7795], ["O", 0.8432, 0.5103, 0.7122]]}, "run_times": ["r²SCAN and HSE06 on the channel's crystal in our DFT code (8 atoms): 85 s on 16 vCPUs (Intel Xeon).", "melt, quench and vibrations of the glass with PET-MAD, 6 runs (99 atoms): 2,639 to 2,759 s each on 4 vCPUs (AMD EPYC).", "r²SCAN relaxation of the glass in our DFT code, 6 runs (99 atoms): 403 to 711 s each on 16 vCPUs (AMD EPYC).", "levels of the glass in our DFT code, once with HSE06 and twice with dielectric-dependent PBE0, 6 runs (99 atoms): 349 to 619 s each on 16 vCPUs (AMD EPYC).", "melt and quench of the insulator on the channel with PET-MAD, 10 runs (232 atoms): 530 to 2,420 s each on 16 vCPUs (AMD EPYC, Intel Xeon).", "r²SCAN relaxation of the stack in our DFT code, 10 runs (232 atoms): 257 to 887 s each on 16 vCPUs (AMD EPYC, Intel Xeon)."]}